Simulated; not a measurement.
{"formula": "CuAuF5", "space_group": "C2/c", "property": "electric field gradients and quadrupole couplings", "method": {"name": "r²SCAN+U+rVV10 (U = 3 eV on Cu)", "program": "dft", "known_error": "These runs use the DFT code's usual PAW data, as the ground state did."}, "notes": ["The gradients are for atoms at rest. Vzz is the tensor's principal value of largest size. A coupling is the size of eQVzz/h, for the isotope's tabulated quadrupole moment Q (Stone, IAEA, INDC(NDS)-0833, 2021). A site's number counts its element's sites in the structure's order.", "Spin–orbit coupling is left out, which can move the gradients at and beside Au. In our tests it moved some heavy elements' by next to nothing, and Bi's in Bi₂Se₃ by over half.", "The gradients are those of the magnetic state, whose order, uneven filling of the orbitals or slight distortion can give a site a gradient or an asymmetry that the structure's symmetry forbids. Where it makes a site's atoms differ, the largest is given. An NQR line leaves out the hyperfine field of that order, which would split it.", "The remaining notes are on the crystal's structure and ground state.", "In our tests on five chlorides and bromides, the gap in r²SCAN with a U was up to 1.5 eV too narrow. We have tested no fluoride, whose gap may be several eV too narrow.", "With spin–orbit coupling a gap in r²SCAN+U+rVV10 is usually too narrow, so it needn't be nearer the real one than the gap without.", "r²SCAN+U+rVV10 can choose the wrong magnetic order, or give one to a crystal that really has none.", "Where Cu is beyond divalent, the gap and the moments can be false: r²SCAN with a U gave both to LaCuO₃, whose films are paramagnetic metals (Wang et al., arXiv:2504.07369, 2025)."], "caution": "The crystal's structure or ground state is in some doubt; see the notes after the results.", "structure": {"cell": {"a": 6.682, "b": 7.925, "c": 6.889, "beta": 93.05}, "sites": [["Cu", "4a", 0, 0, 0], ["Au", "4e", 0, 0.3796, 0.25], ["F", "4e", 0, 0.8995, 0.25], ["F", "8f", 0.1287, 0.1936, 0.3918], ["F", "8f", 0.1523, 0.4491, 0.8938]], "relaxed_in": "r²SCAN+U+rVV10 (U = 3 eV on Cu)", "starting_structure": "a calculated one from the Alexandria database"}, "values": {"sites": {"Cu": {"Vzz_1e21_V_per_m2": -19.8, "asymmetry": 0.33, "isotope": "63Cu", "quadrupole_coupling_size_MHz": 105, "highest_NQR_line_MHz": 53.6}, "Au": {"Vzz_1e21_V_per_m2": -26.6, "asymmetry": 0.29, "Vzz_axis": "at 90° to its shortest bond (to F)", "isotope": "197Au", "quadrupole_coupling_size_MHz": 351, "highest_NQR_line_MHz": 178}, "F1": {"Vzz_1e21_V_per_m2": 13.5, "asymmetry": 0.25}, "F2": {"Vzz_1e21_V_per_m2": 21.4, "asymmetry": 0.42}, "F3": {"Vzz_1e21_V_per_m2": 24.2, "asymmetry": 0.1}}}, "ground_state": {"method": "r²SCAN+U+rVV10", "program": "dft", "energy_above_hull_meV_per_atom": 64, "magnetic_order": "antiferromagnetic"}, "notes_on_the_results": {"notes": ["By Löwdin's projections in the DFT code, Au's d orbitals hold 8.82 electrons, and dxy + dx²−y² − (dxz + dyz)/2 − dz² is −0.91, with z along the axis of Vzz. These counts move charge from anions to cations, so they compare only between sites with like neighbours, and to about 0.03 electron. A positive imbalance makes Vzz more positive, but uneven p orbitals, which aren't counted, often outweigh it.", "The gradient at Au is less sure than the known error says. Those of linear gold(I) were 11 to 38% too small, and those of square-planar gold(III) up to 1.9 mm/s off, most of all where the measured one is near zero.", "The remaining notes are on the crystal's structure and ground state.", "Another structure of this formula, a measured one (COD 1510115) in space group P-1, lies 57 meV per atom below the crystal.", "The electrons with a U may settle in several states, and this is the lowest that a search found in this cell."]}, "run_times": {"this_property": ["r²SCAN+U+rVV10 single point with electric field gradients (14 atoms, 216 k-points, spin-polarised): 6.4 min on 4 vCPUs (Intel Xeon).", "r²SCAN+U+rVV10 single point (14 atoms, 216 k-points, spin-polarised): 45 s on 16 vCPUs (AMD EPYC).", "Together these used 38 vCPU-minutes."]}}